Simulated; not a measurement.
{"material": "amorphous In₅₂Zn₃₆Sn₁₂ oxide", "family": "amorphous oxide semiconductors", "design": {"base": "In", "second": "Zn", "second_percent": 36, "third": "Sn", "third_percent": 12, "fourth": null, "fourth_percent": 0}, "nominal_atomic_percent": {"In": 21.85, "O": 57.98, "Sn": 5.04, "Zn": 15.13}, "method": "One cell of this glass, which learned potentials quenched from the melt and DFT then relaxed. One cell's values scatter about the glass's. Springs kept the hot anions from pairing. So fast a quench leaves more disorder than a real glass has, and the composition may really crystallise or unmix. VASP then calculated the cells in r²SCAN+rVV10 at one k-point, without spin. A cell counts as relaxed if no force is over 0.15 eV/Å. A learned potential proposes how the ions follow a strain or a field, and directions in which it slides are pinned. That can leave one cell's modulus a fifth too high. The moduli are Voigt's averages, an upper bound. Neighbours are counted within 1.32 times the cation's usual distance to its three nearest anions, and their means are over the cations. The mean bond length averages each kind of bond's median. The formation energy is from the elements' crystals and molecules, whose runs had their own cutoff and k-meshes, with no correction. The electrons' responses are plain r²SCAN's. ε∞ is from our DFT code, by perturbation theory on a 3×3×3 mesh, with the cells as VASP had relaxed them. The ions' part of κ is VASP's, with Born charges from a finite field at one k-point. The spectrum is VASP's, of independent electrons on a 3×3×3 mesh, with the empty bands raised by HSE06's shift. Tauc's line is fitted where α is 30,000 to 200,000 per cm, and no gap is given where it ends well below the cells' lowest transitions. The index is at 633 nm, from our DFT code's ε∞, with that spectrum's dispersion.", "check_against_measurements": {"summary": "Against measurements on dense films and bulk glasses of oxides and oxynitrides, this method's mean error, and its root-mean-square error in a change, were: density 1% low and 5% (45 cases); Young's modulus 18% low and 21% (29 cases); index 1% high and 3% (34 cases); dielectric constant κ 3% low and 37% (76 cases); Tauc gap 13% low and 23% (31 cases, and 1 with no value). Over amorphous materials of all sorts, they were 1% high and 2% for 50 bond lengths, and 1% high and 13% for 53 coordination numbers. No formation energy or thermal conductivity was compared. Those cases had ε∞ from VASP's finite field at one k-point, so the index and κ with our DFT code's ε∞ haven't been compared with measurements.", "properties": {"density": {"bar": "met", "least_change_taken_as_resolved": "12%"}, "Young's modulus": {"bar": "missed, with an error in a change of 21% (23% among films), against a bar of 11% and 64% for predicting no change", "least_change_taken_as_resolved": "26%"}, "refractive index": {"bar": "missed, with an error in a change of 4.1% among films, against a bar of 3.5% and 19% for predicting no change", "least_change_taken_as_resolved": "7%"}, "dielectric constant κ": {"bar": "missed, with an error in a change of 37% (45% among films), against a bar of 15% and 90% for predicting no change", "least_change_taken_as_resolved": "57%"}, "mean bond length": {"bar": "missed, with an error in a change of 2.7% among films, against a bar of 2% and 22% for predicting no change", "least_change_taken_as_resolved": "4%"}, "mean coordination number": {"bar": "missed, with an error in a change of 13% (15% among films), against a bar of 10% and 69% for predicting no change", "least_change_taken_as_resolved": "17%"}}}, "atoms_in_the_cell": {"In": 22, "O": 58, "Sn": 5, "Zn": 15}, "density_g_per_cm3": 6.402, "youngs_modulus_gpa": 102.315, "mean_coordination": 5.071, "mean_bond_length_angstrom": 2.091, "formation_energy_ev_per_atom": -1.684, "static_dielectric_constant": 15.235, "refractive_index": 2.187, "bulk_modulus_gpa": 102.031, "shear_modulus_gpa": 38.382, "electronic_dielectric_constant": 4.446, "hse06_gap_between_levels_at_gamma_ev": 1.969, "failures": [], "structure_from_the_learned_potential": {"cubic_cell_side_angstrom": 10.96, "positions_angstrom": {"In": [[9.37, 2.501, 0.311], [10.592, 4.725, 3.681], [7.581, 4.603, 1.064], [2.404, 10.508, 3.916], [0.208, 0.049, 9.254], [0.033, 8.058, 3.857], [5.965, 9.501, 7.616], [0.57, 4.995, 0.879], [6.305, 4.01, 8.44], [3.792, 7.323, 4.833], [6.639, 4.708, 4.706], [6.127, 6.954, 2.313], [3.483, 4.192, 6.521], [3.523, 4.355, 3.136], [1.035, 1.818, 6.323], [10.73, 1.306, 3.498], [9.418, 7.694, 1.07], [7.51, 1.581, 3.098], [9.447, 10.611, 6.148], [3.923, 4.351, 10.5], [2.717, 9.781, 7.235], [0.778, 6.496, 6.945]], "O": [[6.305, 4.955, 2.652], [4.27, 8.27, 6.884], [1.515, 0.836, 2.446], [4.306, 10.519, 8.508], [10.533, 9.344, 2.25], [7.952, 7.956, 2.808], [7.789, 4.248, 9.935], [8.221, 9.332, 0.195], [10.958, 2.958, 4.777], [1.629, 3.556, 7.289], [4.645, 5.171, 4.936], [4.847, 2.49, 6.934], [4.664, 6.105, 0.163], [7.597, 6.607, 0.617], [3.106, 2.914, 4.754], [9.937, 1.527, 7.059], [4.941, 0.172, 0.516], [1.735, 6.009, 8.836], [9.655, 6.302, 7.615], [1.907, 0.572, 10.731], [10.535, 6.485, 2.391], [10.803, 6.326, 5.102], [9.391, 8.81, 5.097], [9.609, 4.05, 1.722], [1.461, 4.308, 2.634], [1.595, 6.806, 0.584], [4.021, 3.118, 1.481], [2.692, 6.162, 6.256], [0.562, 0.111, 5.057], [6.927, 0.471, 8.507], [4.493, 5.054, 8.327], [4.332, 0.523, 3.377], [1.17, 8.428, 7.82], [7.109, 8.19, 8.73], [5.386, 8.434, 0.997], [3.091, 8.437, 10.054], [3.043, 9.353, 1.93], [5.176, 2.779, 9.801], [7.237, 2.492, 1.211], [3.793, 6.526, 2.756], [9.417, 1.122, 9.804], [10.094, 7.021, 10.094], [9.538, 9.851, 8.173], [9.42, 1.09, 1.901], [1.568, 0.458, 7.823], [10.52, 4.043, 10.13], [7.015, 10.524, 2.831], [2.02, 3.66, 10.762], [7.084, 10.044, 5.953], [5.37, 8.524, 3.806], [8.844, 1.141, 4.614], [0.31, 9.395, 10.568], [2.005, 8.555, 4.599], [6.197, 2.575, 4.368], [7.143, 6.809, 5.377], [3.393, 0.126, 5.735], [8.691, 4.492, 4.745], [7.792, 3.398, 7.212]], "Sn": [[5.108, 10.063, 2.205], [1.11, 7.741, 9.784], [3.442, 7.522, 0.949], [7.376, 8.677, 4.551], [4.595, 1.61, 5.094]], "Zn": [[6.712, 8.031, 10.559], [1.166, 3.957, 9.045], [1.152, 10.211, 1.194], [8.362, 1.808, 8.199], [3.49, 10.437, 10.317], [9.082, 2.826, 5.735], [8.735, 10.201, 1.843], [9.085, 8.0, 8.498], [5.452, 1.995, 0.655], [2.394, 2.014, 1.021], [5.101, 1.303, 8.501], [8.909, 6.223, 5.835], [8.172, 10.438, 9.618], [9.294, 5.298, 9.274], [3.611, 6.799, 8.067]]}}, "structure_relaxed_by_dft": {"cubic_cell_side_angstrom": 10.926, "positions_angstrom": {"In": [[9.334, 2.493, 0.3], [10.562, 4.716, 3.662], [7.534, 4.582, 1.053], [2.411, 10.481, 3.895], [0.207, 0.053, 9.22], [0.052, 8.043, 3.858], [5.946, 9.48, 7.584], [0.559, 4.978, 0.869], [6.264, 3.981, 8.403], [3.795, 7.301, 4.836], [6.624, 4.688, 4.716], [6.103, 6.919, 2.31], [3.469, 4.19, 6.509], [3.521, 4.335, 3.131], [1.046, 1.818, 6.292], [10.704, 1.303, 3.478], [9.385, 7.674, 1.072], [7.492, 1.586, 3.091], [9.402, 10.586, 6.13], [3.897, 4.345, 10.464], [2.701, 9.731, 7.191], [0.772, 6.443, 6.933]], "O": [[6.276, 4.918, 2.657], [4.277, 8.239, 6.856], [1.525, 0.85, 2.431], [4.281, 10.468, 8.482], [10.507, 9.333, 2.26], [7.929, 7.912, 2.802], [7.743, 4.211, 9.894], [8.19, 9.299, 0.192], [0.013, 2.952, 4.753], [1.604, 3.564, 7.255], [4.634, 5.151, 4.93], [4.837, 2.494, 6.93], [4.666, 6.082, 0.181], [7.572, 6.577, 0.608], [3.092, 2.888, 4.759], [9.92, 1.536, 7.044], [4.925, 0.163, 0.506], [1.724, 5.969, 8.826], [9.62, 6.267, 7.59], [1.888, 0.577, 10.677], [10.518, 6.477, 2.379], [10.782, 6.306, 5.085], [9.363, 8.783, 5.08], [9.564, 4.04, 1.729], [1.468, 4.294, 2.625], [1.601, 6.775, 0.588], [4.015, 3.119, 1.474], [2.68, 6.145, 6.237], [0.574, 0.105, 5.032], [6.896, 0.478, 8.467], [4.47, 5.047, 8.315], [4.328, 0.549, 3.35], [1.169, 8.384, 7.793], [7.082, 8.156, 8.687], [5.369, 8.408, 0.996], [3.09, 8.387, 10.007], [3.026, 9.331, 1.921], [5.14, 2.768, 9.774], [7.218, 2.473, 1.199], [3.779, 6.508, 2.76], [9.378, 1.113, 9.764], [10.059, 6.981, 10.07], [9.513, 9.817, 8.135], [9.406, 1.092, 1.881], [1.566, 0.448, 7.779], [10.465, 4.011, 10.096], [6.999, 10.493, 2.83], [2.001, 3.644, 10.732], [7.074, 10.035, 5.933], [5.347, 8.517, 3.804], [8.824, 1.143, 4.602], [0.297, 9.355, 10.532], [2.016, 8.537, 4.605], [6.19, 2.569, 4.371], [7.103, 6.795, 5.368], [3.424, 0.097, 5.713], [8.67, 4.489, 4.712], [7.75, 3.416, 7.152]], "Sn": [[5.097, 10.035, 2.201], [1.101, 7.705, 9.757], [3.433, 7.499, 0.956], [7.351, 8.657, 4.534], [4.597, 1.599, 5.091]], "Zn": [[6.681, 7.995, 10.515], [1.144, 3.929, 9.015], [1.131, 10.193, 1.185], [8.328, 1.815, 8.156], [3.467, 10.392, 10.288], [9.07, 2.836, 5.719], [8.713, 10.18, 1.83], [9.06, 7.97, 8.473], [5.43, 1.984, 0.657], [2.381, 2.018, 1.021], [5.05, 1.29, 8.496], [8.884, 6.223, 5.803], [8.144, 10.405, 9.581], [9.237, 5.273, 9.242], [3.605, 6.799, 8.068]]}}, "run_times": ["r²SCAN response to a field in our DFT code, 4 runs (100 to 102 atoms): 27 to 35 s each on one H100."]}